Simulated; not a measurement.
{"formula": "Y2ScCu3", "space_group": "P4/mmm", "property": "relaxed structure and formation energy", "method": {"name": "r²SCAN", "program": "dft", "known_error": "On alloys and other crystals with few anions or none in our tests, it missed measured formation enthalpies by 0.05 eV per atom and volumes by 1.5% on average. Its competing phases and elements may have used any of our builds. Put on one zero, their energies agreed within 0.13 meV per atom in nine of ten, but about one magnetic run in fifty ended in another state."}, "notes": ["A learned potential took the relaxation's first steps, and DFT finished it. No distortion of lower symmetry was looked for, except any that an order of spins or orbitals brings, so the crystal may be unstable against one.", "The hull is built from a list of measured and predicted phases of these elements, in the same method. Most of those were relaxed by a learned potential and then loosely by DFT, which in a few left the potential's cell as it was.", "In our tests the cohesive energies of 22 transition metals missed by 0.4 eV per atom on average, and a compound carries its elements' errors in proportion.", "The states at the Fermi level are averaged over about 0.1 eV.", "A label such as Cu1 counts that element's sites, in the structure's order.", "The formation energy is relative to hcp Y (ferromagnetic in r²SCAN, unlike the real metal; the moments lower that metal by about 40 meV per Y atom), hcp Sc (ferromagnetic in r²SCAN, unlike the real metal; the moments lower that metal by about 40 meV per Sc atom) and fcc Cu.", "Our list of phases has no other structure of this formula, so none was compared."], "values": {"formation_energy_eV_per_atom": -0.226, "energy_above_hull_meV_per_atom": 26, "cohesive_energy_eV_per_atom": 4.22, "band_gap_eV": 0.0, "states_at_fermi_level_per_eV_per_atom": 0.57, "unenhanced_sommerfeld_coefficient_mJ_per_K2_per_mol_of_atoms": 1.35, "density_g_per_cm3": 5.89, "volume_Å3_per_atom": 19.43, "magnetic_order": "none", "dimensions_of_bonding": 3, "is_polar": false, "nearest_neighbours_Å": {"Sc–Cu": 2.8, "Y–Cu": 2.98}, "neighbours": {"Y": "8 Cu (4 at 2.98 and 4 at 3.03 Å), 1 Sc at 3.31 Å and 5 Y (4 at 3.39 and 1 at 3.53 Å)", "Sc": "8 Cu at 2.80 Å, 2 Y at 3.31 Å and 4 Sc at 3.39 Å", "Cu1": "8 Y at 2.98 Å and 4 Cu at 3.39 Å", "Cu2": "4 Sc at 2.80 Å, 5 Cu (1 at 2.91 and 4 at 3.39 Å) and 4 Y at 3.03 Å"}, "lowest_mixture_of_other_formulas": [{"formula": "YCu", "space_group": "Pnma", "share_of_atoms": 0.667, "formation_energy_eV_per_atom": -0.242, "structure_is_from": "the Materials Project"}, {"formula": "ScCu", "space_group": "Pm-3m", "share_of_atoms": 0.333, "formation_energy_eV_per_atom": -0.27, "structure_is_from": "the Materials Project"}], "energy_above_that_mixture_meV_per_atom": 26}, "structure": {"cell": {"a": 3.389, "c": 10.15}, "sites": [["Y", "2g", 0, 0, 0.3262], ["Sc", "1a", 0, 0, 0], ["Cu", "1d", 0.5, 0.5, 0.5], ["Cu", "2h", 0.5, 0.5, 0.1433]], "relaxed_in": "r²SCAN", "before_relaxation": {"source": "a calculated one from the Alexandria database", "space_group": "P4/mmm", "cell": {"a": 3.401, "c": 10.269}, "sites": [["Y", "2g", 0, 0, 0.3263], ["Sc", "1a", 0, 0, 0], ["Cu", "1d", 0.5, 0.5, 0.5], ["Cu", "2h", 0.5, 0.5, 0.1443]]}}, "notes_on_the_results": {"notes": ["The relaxed crystal is itself among the listed phases, one from Alexandria.", "No lower state came from starting with parallel spins."]}, "run_times": {"relaxation_and_ground_state": ["The learned potential PET-MAD, first guess at the structure, which DFT may not use (6 atoms): 15 s on 4 vCPUs (AMD EPYC).", "r²SCAN single point, 5 runs (6 atoms): from 7 s (288 k-points, light settings) to 13 s (726 k-points) on 4 vCPUs (AMD EPYC), summing to 53 s.", "r²SCAN relaxation (6 atoms, 324 k-points, 4 steps): 16 s on 4 vCPUs (AMD EPYC).", "r²SCAN single point with band energies (6 atoms, 384 k-points, bands at 196 k-points): 14 s on 4 vCPUs (AMD EPYC).", "Together these used 6.5 vCPU-minutes."]}}